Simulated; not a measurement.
{"material": "bilayer NbPdTe₅", "family": "van der Waals bilayers", "design": {"layer": "NbPdTe5"}, "joint": "bilayer NbPdTe₅", "method": "Two layers in vacuum, at 0 K, with their atoms and lattice relaxed in r²SCAN+rVV10 (PAW, 500 eV, and 700 eV for the lattice). They are also pressed up to 1.2 Å closer and relaxed again, and the lower minimum is kept. Stiffnesses are those between the layers' centres of mass, with each plane of atoms free to move as a whole, and that for shear is the mean of two directions. The parted layers keep the joint's lattice. Where a crystal has two unlike gaps that alternate, only one is calculated. Band gaps are found on a k-mesh, where any spin–orbit shift is r²SCAN's, and any shift to HSE06 is interpolated from a mesh that may be coarser. Energies and forces have no spin–orbit coupling or dipole correction. No other stacking, magnetic order or charge-density wave is sought.", "check_against_measurements": {"summary": "Against the shear modes of few-layer graphene, hBN and 18 stacks of chalcogenides, measured by Raman scattering or pump and probe, the mean shear stiffness was 38% off in a change between two of them, and it met the check's bar only without Bi₂Te₃ (Zhao et al., 2014), which had been set aside beforehand. It was too low in every case, and by 26 to 62% in the tellurides, among them MnBi₂Te₄ (Bartram et al., 2022), the only magnet or ternary, and one crystal's softer direction was threefold off (Froehlicher et al., 2017). Against breathing modes the normal stiffness was too low in 17 of 20 crystals, and most of its error is from Bi₂Te₃ and MnBi₂Te₄, whose measurements others contradict. The gap was 0.15 Å wider on average than 26 bulk crystals' (Crystallography Open Database), or 0.08 Å without the four whose outermost atoms are pnictogens. The work of separation missed its bar, and at 0.19 J/m² off in a change did no better than predicting none.", "properties": {"shear stiffness": {"bar": "met", "least_change_taken_as_resolved": "40%"}, "normal stiffness": {"bar": "missed, with an error in a change of 76% on all 20 crystals, against a bar of 28%, and 104% for predicting no change", "least_change_taken_as_resolved": "80%"}, "gap between the layers": {"bar": "missed, with an error in a change of 0.33 Å, against a bar of 0.15, and 0.64 for predicting no change", "least_change_taken_as_resolved": "0.35 Å"}}, "failed": {"work of separation": "an error in a change of 0.19 J/m², against a bar of 0.10 and 0.19 for predicting no change"}}, "start": "The layers began as they lie in a library's structure of the crystal, in space group 62, which a learned potential had relaxed. Their gap began at 2.16 Å. Once relaxed, they were pressed 1.2 Å closer and relaxed again, which led to the same energy, within 0.002 J/m².", "spins": "The calculation has no spin polarisation.", "k_mesh": [14, 4], "values": {"normal_stiffness_GPa_per_nm": 48.7, "breathing_mode_per_cm": 24.0, "breathing_mode_share_of_rigid_motion": 0.99, "shear_stiffness_GPa_per_nm": 11.1, "shear_modes_per_cm": [10.4, 12.2], "gap_between_outermost_nuclei_angstrom": 2.318, "nearest_atoms": "Te–Te", "nearest_distance_angstrom": 3.81, "work_of_separation_J_per_m2": 0.328, "rigid_pull_angstrom_and_J_per_m2": [[-0.362, 0.0468], [-0.182, 0.0102], [-0.002, 0.0], [0.178, 0.0072], [0.358, 0.0251], [0.538, 0.0487], [0.718, 0.0747], [0.898, 0.101], [1.078, 0.1262]], "one_layer_as_it_lies_in_the_joint": {"method": "r²SCAN+rVV10 without spin–orbit coupling", "band_gap_eV": 0}, "bilayer": {"method": "r²SCAN+rVV10 without spin–orbit coupling", "band_gap_eV": 0}}, "structure_before_relaxing": {"lattice_angstrom": [[3.7019, 0.0, 0.0], [0.0, 15.9079, 0.0], [0.0, 0.0, 25.92]], "symbols": ["Nb", "Te", "Te", "Te", "Te", "Te", "Pd", "Pd", "Te", "Te", "Te", "Te", "Nb", "Te", "Nb", "Te", "Te", "Te", "Te", "Te", "Pd", "Pd", "Te", "Te", "Te", "Te", "Nb", "Te"], "positions_angstrom": [[2.776, 13.337, 9.692], [0.925, 14.897, 8.14], [0.925, 13.396, 11.88], [0.925, 11.72, 8.223], [2.776, 10.736, 11.045], [2.776, 0.07, 10.905], [0.925, 1.405, 9.429], [0.925, 9.359, 9.584], [0.925, 3.766, 10.79], [2.776, 2.782, 7.968], [0.925, 6.943, 10.874], [2.776, 8.024, 8.108], [2.776, 5.383, 9.321], [0.925, 5.442, 7.133], [0.925, 2.571, 16.228], [2.776, 4.188, 17.697], [0.925, 15.838, 15.015], [2.776, 2.512, 14.04], [0.925, 5.172, 14.875], [2.776, 1.011, 17.78], [2.776, 6.549, 16.336], [2.776, 14.503, 16.491], [2.776, 8.965, 15.046], [0.925, 7.884, 17.812], [0.925, 13.126, 17.952], [2.776, 12.142, 15.13], [0.925, 10.525, 16.599], [2.776, 10.466, 18.787]], "layer": [0, 0, 0, 0, 0, 0, 0, 0, 0, 0, 0, 0, 0, 0, 1, 1, 1, 1, 1, 1, 1, 1, 1, 1, 1, 1, 1, 1]}, "structure": {"lattice_angstrom": [[3.7443, 0.0, 0.0], [0.0, 15.5144, 0.0], [0.0, 0.0, 25.92]], "symbols": ["Nb", "Te", "Te", "Te", "Te", "Te", "Pd", "Pd", "Te", "Te", "Te", "Te", "Nb", "Te", "Nb", "Te", "Te", "Te", "Te", "Te", "Pd", "Pd", "Te", "Te", "Te", "Te", "Nb", "Te"], "positions_angstrom": [[2.808, 12.967, 9.65], [0.936, 14.551, 8.181], [0.936, 12.992, 11.802], [0.936, 11.388, 8.177], [2.808, 10.399, 11.094], [2.808, 0.046, 11.004], [0.936, 1.356, 9.593], [0.936, 9.111, 9.656], [0.936, 3.669, 11.004], [2.808, 2.68, 8.161], [0.936, 6.819, 11.089], [2.808, 7.833, 8.198], [2.808, 5.258, 9.566], [0.936, 5.27, 7.406], [0.936, 2.547, 16.272], [2.808, 4.126, 17.745], [0.936, 15.468, 14.918], [2.808, 2.523, 14.12], [0.936, 5.115, 14.828], [2.808, 0.963, 17.741], [2.808, 6.404, 16.266], [2.808, 14.159, 16.329], [2.808, 8.696, 14.833], [0.936, 7.681, 17.724], [0.936, 12.834, 17.761], [2.808, 11.846, 14.918], [0.936, 10.257, 16.356], [2.808, 10.244, 18.516]], "layer": [0, 0, 0, 0, 0, 0, 0, 0, 0, 0, 0, 0, 0, 0, 1, 1, 1, 1, 1, 1, 1, 1, 1, 1, 1, 1, 1, 1]}, "run_times": ["r²SCAN+rVV10 relaxation of the lattice in the DFT code, 2 runs (28 atoms): 367 to 859 s each on 16 vCPUs (AMD EPYC).", "r²SCAN+rVV10 relaxation, 3 runs (14 to 28 atoms): 130 to 307 s each on 16 vCPUs (AMD EPYC).", "r²SCAN+rVV10 single points, 15 runs (28 atoms): 84 to 1,087 s each on 16 vCPUs (AMD EPYC, Intel Xeon).", "r²SCAN+rVV10 band edges, 2 runs (14 to 28 atoms): 32 to 43 s each on 16 vCPUs (AMD EPYC)."]}